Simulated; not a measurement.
{"formula": "Sr2FeO4", "space_group": "I4/mmm", "property": "electric field gradients and quadrupole couplings", "method": {"name": "r²SCAN+U (U = 2.5 eV on Fe)", "program": "dft", "known_error": "In our tests on 74 crystals, none a known magnet or with a U, 83 quadrupole couplings lay typically 10% from the measured ones, but small ones can be far off, and in four salts with nearly degenerate d orbitals Fe's Mössbauer splittings were mostly 1.6 to 3 times too large."}, "notes": ["The gradients are for atoms at rest. Vzz is the tensor's principal value of largest size. A coupling is the size of eQVzz/h, for the isotope's tabulated quadrupole moment Q (Stone, IAEA, INDC(NDS)-0833, 2021). A site's number counts its element's sites in the structure's order.", "The gradients are those of the magnetic state, whose order, uneven filling of the orbitals or slight distortion can give a site a gradient or an asymmetry that the structure's symmetry forbids. Where it makes a site's atoms differ, the largest is given. An NQR line leaves out the hyperfine field of that order, which would split it.", "The remaining notes are on the crystal's structure and ground state.", "r²SCAN+U can choose the wrong magnetic order, or give one to a crystal that really has none."], "caution": "Some of these results are doubtful; see the notes after them.", "values": {"sites": {"Sr": {"Vzz_1e21_V_per_m2": -2.23, "asymmetry": 0.0, "isotope": "87Sr", "quadrupole_coupling_size_MHz": 16.4, "highest_NQR_line_MHz": 2.74}, "Fe": {"Vzz_1e21_V_per_m2": -1.5, "asymmetry": 0.0}, "O1": {"Vzz_1e21_V_per_m2": 11.5, "asymmetry": 0.12, "Vzz_axis": "at right angles to c (towards a neighbouring Fe)", "isotope": "17O", "quadrupole_coupling_size_MHz": 7.14, "highest_NQR_line_MHz": 2.14}, "O2": {"Vzz_1e21_V_per_m2": 7.36, "asymmetry": 0.0, "Vzz_axis": "along c (towards a neighbouring Fe)", "isotope": "17O", "quadrupole_coupling_size_MHz": 4.56, "highest_NQR_line_MHz": 1.37}}}, "structure": {"cell": {"a": 3.855, "c": 12.431}, "sites": [["Sr", "4e", 0, 0, 0.3571], ["Fe", "2a", 0, 0, 0], ["O", "4c", 0, 0.5, 0], ["O", "4e", 0, 0, 0.1569]], "relaxed_in": "r²SCAN+U (U = 2.5 eV on Fe)", "starting_structure": "a calculated one from the Materials Project"}, "ground_state": {"method": "r²SCAN+U", "program": "dft", "energy_above_hull_meV_per_atom": 0, "magnetic_order": "ferromagnetic", "kind_of_order_is_decided_in_this_method": false}, "notes_on_the_results": {"notes": ["By Löwdin's projections, O1's p orbital along the axis of Vzz holds 1.51 electrons, and the two across it 1.75 each on average; O2's p orbital along the axis of Vzz holds 1.54 electrons, and the two across it 1.72 each on average. These counts move charge from anions to cations, so they compare only between sites with like neighbours, and to about 0.03 electron. They can explain a change of tens of percent in a gradient, but no smaller one.", "At Sr and Fe, a coarser mesh of k-points may change the gradient by up to a quarter, or by 0.04 × 10²¹ V/m² where it is small.", "The remaining notes are on the crystal's structure and ground state.", "The magnetic order is undecided, since the lowest states are too close to rank with confidence.", "The Fe ions lie on a symmetry axis and, by a rough count from the net moment, may have their d level partly filled, and no run started from a Jahn–Teller distortion that alternates from ion to ion. So r²SCAN+U could have missed a gap that needs such a distortion, or an order of the orbitals or charges.", "The electrons with a U may settle in several states, and this is the lowest that a search found in this cell.", "The crystal comes out as a metal with its U, which suits insulators: a U favours moments, and an order of charges or orbitals that would open a gap can be missed."]}, "run_times": {"this_property": ["r²SCAN+U single point with electric field gradients, 2 runs (7 atoms, spin-polarised): 22 s (3,969 k-points) and 32 s (2,304 k-points) on 16 vCPUs (AMD EPYC).", "r²SCAN+U single point (7 atoms, 1,600 k-points, spin-polarised): 16 s on 16 vCPUs (Intel Xeon).", "Together these used 19 vCPU-minutes."]}}